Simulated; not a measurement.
{"formula": "SrY2Ag", "space_group": "P4mm", "property": "optical response and colour of a metal", "method": {"name": "r²SCAN", "program": "dft", "known_error": "In our tests on 21 metals, its reflectance near 633 nm missed the measured one by 4 percentage points in the median, but by 19 to 28 in copper, TiN and AuAl₂, and in an earlier test by 38 in VN."}, "notes": ["The spectrum is that of independent particles, without local fields or spin–orbit coupling. The free electrons' damping isn't calculated, but taken as 0.1 eV. The transitions between bands are smeared by 0.1 eV, and their lifetimes, which would smooth peaks and dips, are left out.", "A reflectance is a flat surface's at normal incidence, and the colour is that of its mirror reflection in daylight. They and ε are means over polarisations. The film is free-standing and has that mean ε, and the sunlight is AM1.5G. The sphere is far smaller than the wavelength, and a value for a range is a mean over photon energy.", "r²SCAN puts the filled d bands of Ag too high, so any transitions from them begin too low, in a true metal by some tenths of an eV. These are the figures of the magnetic order that is given, and can change much with that order. The plasma energy and colour can be far off if the moments are false.", "The lowest plasmon is taken as the first energy at which ε₁ rises through zero with an ε₂ under 2, or under 5 if that zero is sharp. The strongest peak of energy loss can lie far higher. Over 8 eV ε₁ often grazes zero, so the plasmon can be many eV wide, and another zero could have counted. Its energy hasn't been tested against measurement.", "The remaining notes are on the crystal's structure and ground state.", "r²SCAN can give a metal moments that are too large, or that the real one lacks, and can choose the wrong order."], "values": {"unscreened_plasma_energy_of_free_electrons_eV": 2.48, "least_unscreened_plasma_energy_over_polarisations_eV": 1.11, "polarisation_of_plasmon_and_onset": "across c", "lowest_plasmon_eV": 10.86, "interband_onset_eV": null, "reflectance_percent": {"450 nm": 54, "550 nm": 53, "633 nm": 52, "650 nm": 52}, "permittivity_at_633_nm": {"ε1": -2.0, "ε2": 15}, "interband_ε2": {"0.5 eV": 31, "0.75 eV": 38, "1 eV": 29, "1.25 eV": 23, "1.5 eV": 18, "2 eV": 15, "3 eV": 6.7, "5 eV": 3.9}, "plasmonic_quality_−ε1/ε2_at_633_nm": 0.14, "colour_CIELAB": {"L*": 78, "a*": -1, "b*": 0, "C*": 1}, "sunlight_absorbed_by_an_opaque_piece_percent": 45, "daylight_through_a_10_nm_film_percent": 32, "width_of_hyperbolic_range_eV": 0.0, "absorption_of_a_small_sphere_in_water_um2_per_um3": {"400 to 700 nm": 26, "700 to 1350 nm": 6.8}, "mean_interband_ε2_from_800_to_2500_nm": 28}, "structure": {"cell": {"a": 3.744, "c": 9.287}, "sites": [["Sr", "1a", 0, 0, 0], ["Y", "1a", 0, 0, 0.4023], ["Y", "1b", 0.5, 0.5, 0.6579], ["Ag", "1b", 0.5, 0.5, 0.2375]], "relaxed_in": "r²SCAN", "starting_structure": "a calculated one from the Alexandria database"}, "ground_state": {"method": "r²SCAN", "program": "dft", "energy_above_hull_meV_per_atom": 85, "magnetic_order": "ferromagnetic"}, "notes_on_the_results": {"notes": ["The free electrons' plasma energy is 2.48 eV (2.9 across c and 1.1 along c). The plasmon is given for light polarised across c, where the crystal conducts best. That polarisation's ε₁ first rises through zero at 0.59 eV, but with an ε₂ of 41 that is too damped to count as a plasmon. The lowest zero that is sharp, or has little loss, is the plasmon at 10.86 eV.", "Up to 8 eV, the mean ε₂ of the transitions between bands has local peaks of 4.0 at 5.2 eV and 3.9 at 6.9 eV. For light polarised across c, the ε₂ of the transitions between bands is already over 1 at 0.3 eV, the lowest energy that is looked at, so no onset is given. A clear window, in which it stays under 1 just above the plasmon, is looked for only where the plasmon lies under 5 eV.", "At 633 nm, depending on the polarisation, it reflects 51% across c and 54% along c, a contrast of 3 points.", "Between 0.5 and 5 eV, a small sphere of it in water absorbs with its most prominent peak at 3.71 eV, where its cross-section for each volume is 97 μm² per μm³ and ε is −2.1 + 3.1i. The sphere's plasmon needs ε₁ near −3.5 and a small ε₂.", "From 6.34 eV to 6.91 eV, ε₁ is negative for one polarisation and positive for another, and that is the widest of several such stretches. But to count as hyperbolic it has to be larger in size than ε₂ in both, and no such range is 0.05 eV wide. Within that stretch it comes nearest at 6.86 eV, where ε is −0.53 + 3.5i across c and 0.71 + 4.7i along c."]}, "run_times": {"this_property": ["r²SCAN single point with independent-particle optics (4 atoms, 1,800 k-points, 900-point k-mesh for the optics, 79 bands, k·p interpolation between the k-points, spin-polarised): 2.7 min on 4 vCPUs (Intel Xeon)."]}}